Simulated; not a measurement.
{"formula": "Cs6CaCl8", "space_group": "R-3", "property": "refractive index and optical absorption", "method": {"name": "r²SCAN+rVV10 by independent particles, moved to HSE06's gap, without excitons, local fields, phonons or spin–orbit coupling", "program": "dft", "known_error": "In our tests on 54 crystals with direct gaps over 1.2 eV, it missed the refractive index measured below the gap by 3% on average, while Abbe numbers were about a quarter too high, and absorption near the edge was often only half the measured."}, "notes": ["The onsets rest on HSE06's gap, which is too narrow in such halides, and leave out excitons, which lower a real edge and so take back part of that error. In our tests on five, that gap lay from 1.5 eV under the measured edge of absorption to 0.3 above it.", "The remaining notes are on the crystal's structure and ground state.", "The gap of a halide in r²SCAN+rVV10 is typically 25 to 35% too narrow, by our tests."], "caution": "Some of these results are doubtful; see the notes after them.", "structure": {"cell": {"a": 9.832, "c": 19.761}, "sites": [["Cs", "18f", 0.0192, 0.4121, 0.9156], ["Ca", "3a", 0, 0, 0], ["Cl", "6c", 0, 0, 0.3461], ["Cl", "18f", 0.0084, 0.2363, 0.078]], "relaxed_in": "r²SCAN+rVV10", "starting_structure": "a calculated one from the Alexandria database"}, "values": {"refractive_index_at_long_wavelengths": 1.62, "electronic_permittivity": 2.62, "refractive_index_at_589_nm": 1.64, "birefringence_at_long_wavelengths": 0.003, "birefringence_at_589_nm": 0.003, "abbe_number": 48, "onset_of_direct_absorption_at_1_per_μm_eV": 6.23, "onset_above_band_gap_eV": 0.08, "onset_of_direct_absorption_at_10_per_μm_eV": 6.79, "direct_absorption_at_589_nm_per_μm": 0, "efficiency_of_an_ideal_solar_cell_0.5_μm_thick_by_direct_absorption_percent": 0.0}, "ground_state": {"method": "r²SCAN+rVV10", "program": "dft", "energy_above_hull_meV_per_atom": 38, "magnetic_order": "none"}, "notes_on_the_results": {"notes": ["Every transition is moved up by 0.82 eV, which makes the least direct gap 6.21 eV, as in HSE06. The band gap in HSE06 is 6.15 eV, and without phonons nothing is absorbed between the two.", "The transition across r²SCAN+rVV10's least direct gap, at Γ, is allowed: its Kane energy 2|p|²/m is 2.77 eV, as a mean over polarisations (4.2 across c and 0.00 along c). That is summed over the 2 transitions within about 0.03 eV of the lowest.", "Some polarisation reaches 1 per μm at 6.22 eV, and at 6.46 eV all of them do, a spread of 0.24 eV. By axis, it is first reached at 6.22 eV across c and 6.46 eV along c.", "Up to 13 eV, the mean ε₂, smoothed by 0.1 eV, has peaks of 0.62 at 6.8 eV, 3.1 at 8.4 eV and 3.3 at 9.2 eV.", "Spin–orbit coupling, which is left out, narrows the band gap by 0.06 eV, and may move the onsets by as much."]}, "run_times": {"this_property": ["HSE06 single point with band energies (15 atoms, 16 k-points, bands at 2 k-points): 22 s on 16 vCPUs (AMD EPYC).", "r²SCAN+rVV10 single point with independent-particle optics (15 atoms, 50 k-points, 158 bands, k·p interpolation between the k-points): 38 s on 4 vCPUs (AMD EPYC).", "r²SCAN+rVV10 single point with independent-particle optics (15 atoms, 50 k-points, 1 k-point for the optics, 55 empty bands): 34 s on 4 vCPUs (AMD EPYC).", "Together these used 11 vCPU-minutes."]}}